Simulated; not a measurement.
{"formula": "NaBa4Am3O12", "space_group": "Im-3m", "property": "magnetic ordering temperature, exchange couplings and magnons", "method": {"name": "r²SCAN linear response, with a classical Monte Carlo", "program": "The DFT code and UppASD 6.0.2", "known_error": "Our tests had too few crystals with such spins to give its error."}, "notes": ["The spins are turned slightly, with all the electrons free to relax, and the energy is mapped on E = −Σ J e·e over pairs of unit vectors, so a positive J favours parallel spins.", "The response is on a k-mesh of 32 points, with 412 empty bands and a smearing of 0.05 eV.", "The Curie–Weiss temperature is much rougher than an ordering temperature, and can have the wrong sign where couplings compete.", "With the same couplings, quantum spins S would have mean-field and Curie–Weiss temperatures (S + 1)/S times as large as these classical ones.", "An element's sites are numbered as they come in the structure.", "The remaining notes are on the crystal's structure and ground state.", "Nearly all the compounds of Am from which the hull is built are copies of like elements' compounds, so a missing competing phase is likelier than usual.", "A partly filled 5f shell has several states in r²SCAN, and a calculation can end in one that is up to 0.1 eV per atom above the lowest, with another gap and another ranking of the magnetic orders. In our tests against measurement, r²SCAN bound trivalent americium too weakly, by about 0.8 eV for each Am atom, and tetravalent by 0.4. So it can make americium divalent where it really isn't.", "r²SCAN puts the filled 5f levels of americium too high and the empty ones too low, so the real gap may be much wider than r²SCAN's, as it was by 1.5 to 2 eV in our tests of three dioxides.", "With spin–orbit coupling a gap in r²SCAN is usually too narrow, so it needn't be nearer the real one than the gap without.", "r²SCAN can choose the wrong magnetic order, or give one to a crystal that really has none."], "caution": "The crystal's structure or ground state is in some doubt; see the notes after the results.", "structure": {"cell": {"a": 8.656}, "sites": [["Na", "2a", 0, 0, 0], ["Ba", "8c", 0.25, 0.25, 0.25], ["Am", "6b", 0, 0.5, 0.5], ["O", "12d", 0.25, 0, 0.5], ["O", "12e", 0.2695, 0, 0]], "relaxed_in": "r²SCAN", "starting_structure": "a guess, made by putting other elements into another crystal's structure, with its cell estimated from like compounds, by learned potentials and a fit to DFT's volumes"}, "values": {"neel_temperature_K": null}, "ground_state": {"method": "r²SCAN", "program": "dft", "energy_above_hull_meV_per_atom": 0, "magnetic_order": "antiferromagnetic"}, "notes_on_the_results": {"notes": ["Because of the f moments of Am, none of the figures below is given as a value.", "In this calculation it is an insulator. Its spins are Am 4.06 μB, with what they induce around them. The moment on O2 (0.14 μB) counts as induced, and not as a spin. Spin–orbit coupling is left out, and the functional describes the f moments of Am badly, so what follows may be far from the truth.", "The chief couplings in meV, each with the first atom's number of such neighbours and how their spins lie: Am–Am −14.0 (4 at 4.33 Å, opposed), −0.03 (8 at 6.12 Å, parallel), −0.18 (4 at 8.66 Å, parallel), −0.01 (2 at 8.66 Å, parallel).", "All of one atom's couplings add up to: Am +55.3 meV. In such a sum each counts as positive where it favours this order. The model fades them out between 7 and 14 Å, and each sum is of the faded ones, though the chief couplings are given whole. In the model, parallel spins lie 56 meV per spin above this order, with the structure held.", "In the model this order is stable against every small turn, so no spiral, canting or other order lies lower.", "In a classical Monte Carlo (UppASD) it orders at 135 K, against 214 K in mean field. The Curie–Weiss temperature is −220 K for these classical spins.", "Magnons, by UppASD's linear spin-wave theory without anisotropy: their band is 27 meV wide, and long waves travel at 10 km/s.", "The remaining notes are on the crystal's structure and ground state.", "The ground state's moments on americium are the spins alone, without the orbital moments that spin–orbit coupling brings. The real moments on americium, and their order, may be quite different, or they may vanish.", "The ground state's band edges weren't searched for again with spin–orbit coupling, so its gap with that may be too wide."]}, "run_times": {"this_property": ["r²SCAN single point (40 atoms, 32 k-points, spin-polarised, light settings): 13 s on 16 vCPUs (Intel Xeon).", "r²SCAN single point with exchange couplings (40 atoms, 32 k-points, spin-polarised): 7.0 min on 16 vCPUs (Intel Xeon).", "UppASD, classical Heisenberg Monte Carlo temperature scan with the model's ground state and spin waves (6 spins and 318 couplings per cell, supercells of some thousands of spins): 18 s on 16 vCPUs (AMD EPYC).", "Together these used 2.0 vCPU-hours."]}}